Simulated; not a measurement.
{"film": "amorphous In–Ga–Zn oxide (In:Ga:Zn = 3:2:1)", "defect": "one added O", "series": "Added O atoms in amorphous In–Ga–Zn oxide (In:Ga:Zn = 3:2:1), from site to site", "method": "Plane-wave PAW DFT in our DFT code, at the one k-point (¼, ¼, ¼) and at the film's own fixed lattice. r²SCAN found the structures, with the middle of a smooth cutoff at 330 eV in the searches and then at 540 eV. HSE06, DD-PBE0 and HISS are single points at those structures, at 510 eV. DD-PBE0 has 1/ε∞ = 0.267 of exact exchange, by the film's calculated ε∞, and HISS is a double range-separated hybrid. An even number of electrons was relaxed without spin, and then tested for a lower magnetic state in r²SCAN, but in the hybrids only at a peroxide's saddles with a narrow gap. \"HSE06, relaxed\" is no single point, but has each structure converged again in HSE06. At each charge DFT relaxed starting structures about the site. Where a first round of those gave a form of the wanted sort, with an even number of electrons, a learned potential proposed more. The lowest form of that sort was taken, which needn't be the lowest in the cell. Where hops were searched, it then settled, step by step, into any lower minimum that it reaches with its charge kept, either over less than 0.2 eV or, if that minimum is no hop away, by a way no higher than its lowest hop. The film wasn't annealed about it. At −2 the added O is an oxide ion like the rest, and is taken to be the one that is left over when all O are matched to the perfect film's sites by the least movement. At 0 two O are bonded, as a peroxide. The first starts lay within about 3.5 Å of the chosen O, and were followed wherever they relaxed to. The charge −1, which has one hole within 4.2 Å of the added O, was searched from their forms. A single hole counts as trapped if two atoms have at least 0.45 of its spin in r²SCAN, by Hirshfeld's moments. r²SCAN tends to spread a hole, and to distort the film too little about it. It may find none where a hybrid would, and the hybrids' single points may bind one too weakly. That, or a missed form, would make the correlation energy U too low. So a hole was also relaxed in HSE06 directly, with the metals pushed back from one O near the defect, and the spin set there. It began from r²SCAN's lowest minimum, or from the form with no hole, and r²SCAN's starts may include its result. In \"HSE06, relaxed\", levels and comparisons between sites take the lower of the two forms, unless that hole went over 4.2 Å away. Where it's over 0.1 eV the lower, those comparisons leave out the other methods' values that involve this charge, as a film's means always do. They leave out those values in every method where HSE06's hole didn't stay at the defect, and r²SCAN's lies over 0.2 eV above one that spread or went elsewhere. A formation energy has the Fermi level at the same method's conduction edge, counts O from ½O₂ at rest, and has Kumagai and Oba's correction for a charge's images. A level (q/q′) is the Fermi level at which those charges' lowest forms tie. Unless they say otherwise, levels are counted from the same method's conduction edge in the perfect cell, with its atoms at rest, so a positive one is in the band. The valence edge is that cell's highest filled level, and a level under it means that the holes would rather be in the band. Two charges' forms may lie at different places, and what is calculated from both then includes the energy of that move. The edges are from a 2×2×2 mesh through Γ. Electrons that spread over more than a quarter of the atoms are the band's, and give no value. Atoms' charges and spins, lengths and harmonic wavenumbers are r²SCAN's, the last with all but the defect's own atoms held. A free energy adds the ideal gases, those atoms' modes and an O₂'s spin states, less the chosen O's three modes for each O of the film that those atoms include or replace, and no other change in the film's vibrations or edges. To see whether the glass itself had relaxed, each of r²SCAN's forms was undone and relaxed, which can miss a gain. A form one hop away wasn't, and may include one. It's the end of a hop that was recorded, and others may end lower. In, Ga and Zn count as bonded to O, F or N within 2.65, 2.35 and 2.5 Å, and to Cl within 0.35 more. Two anions are bonded within 2.1 Å, or 2.3 with Cl. A metal's count of O leaves out an added O₂. Its bond to O is broken or made if it passes that length by 0.15 Å on both sides. Coordinates are in Å from the middle of the defect's anions, or from the O that has most of a lone hole, as are a form's distances to the chosen site and to other forms. The film's change leaves out any atom that is added or taken out, with its bonds.", "film's_making": "The film is modelled by 8 cubic, periodic and stoichiometric cells of 174 atoms, with no surface and no hydrogen of their own. A learned potential cooled each from a melt, at 10 K/ps from 1,900 to 700 K, at no pressure. r²SCAN relaxed the cells to zero pressure, though a cube keeps a shear stress of about 1 GPa, and aged them: it put a vacancy (neutral, and +2) or a proton at each O, or a hydride beside each metal atom, relaxed, undid that and relaxed again, and kept any form that was over 0.04 eV lower with no O–O or metal–metal bond. A wider search can still find lower ones. A sputtered or ALD film isn't made so, and its structure may differ.", "known_errors": "At 30 sites of ten such defects in three compositions, r²SCAN's search was repeated with up to twice the starts and other random shakes. Of their 55 forms, 51 kept their energy within 0.05 eV. The other four differed by 0.3 to 0.5 eV (20 to 35% of r²SCAN's mean gap), two each way, so a search can miss a lower form. In cells four times as large, relaxed again in r²SCAN at the lower cutoff and with no new search, 55 formation energies moved by 0.13 eV, and 39 levels by 0.12 (root mean squares; both about 9% of that gap). Those of charged added O, of two holes and of two trapped electrons moved by up to 0.5. At the same structures, 16 r²SCAN levels differed in VASP by 0.04 eV, and 47 formation energies by 0.08 (root mean squares; 3 and 6% of that gap). From each method's conduction edge, 27 two-electron levels of added O, and of N, F or Cl in an O's place, lay on average 0.60 eV higher in r²SCAN than in the RPA with G₀W₀'s edge, and 0.42 higher in HSE06 (20 and 14% of G₀W₀'s gap). DD-PBE0's and HISS's differed from the RPA's by 2 and 4% of it (root mean squares).", "lab_check": "No energy or level of this defect in an amorphous film was compared with a measurement, so those and their trends with composition are unchecked. We found no sound measured energy of a peroxide of In, Ga or Zn. In crystals, the enthalpies of making Li₂O₂, SrO₂ and BaO₂ from their metals' oxides and O₂ were compared with measured ones, at 298 K and with r²SCAN's harmonic modes. HSE06's were too high by 0.29 eV for each added O (a root mean square; 49% of their size), which misses our bar of 0.2 eV, DD-PBE0's by 49%, HISS's by 41% and r²SCAN's by 27%. HSE06's changes between metals were off by 17% of the measured changes, within our bar of 50%. HSE06's gap of amorphous InGaZnO₄ is 21% under measured ones, and DD-PBE0's and HISS's are 8 to 9% over.", "cell": {"atoms": "In36 Ga24 Zn12 O102", "side_Å": 13.09, "film's_density_g/cm³": 6.15}, "site": "cell 6, site 150, an O that was chosen at random, apart from its cell's others", "cell's_gap_eV": {"r²SCAN": 1.32, "HSE06": 2.42, "DD-PBE0": 3.28, "HISS": 3.38, "HSE06, relaxed": 2.48}, "calculated_static_permittivity_in_the_correction": 14.0, "charges": [{"charge": "0", "starting_structures": "45", "it_is": "a peroxide ion", "bonds": ["O–O at 1.462 Å"], "its_anions": [{"atom": "O", "its_metals_(and_how_many_O_each_has)": "In at 2.14 Å (5 O), In at 2.14 Å (6 O)", "Bader_charge_e": -0.69}, {"atom": "O", "its_metals_(and_how_many_O_each_has)": "Zn at 1.96 Å (4 O), In at 2.24 Å (6 O), Zn at 2.30 Å (5 O)", "Bader_charge_e": -0.7}], "from_the_chosen_site_Å": 3.64, "film's_change": {"furthest_move": "O by 0.79 Å", "move_over_0.5_Å": "2 O and 1 In", "bonds_broken": "3 In–O", "bonds_made": "1 In–O and 1 Zn–O"}, "atoms_within_3.5_Å_xyz": "O 0.43 -0.48 -0.33; O -0.43 0.48 0.33; Zn -0.29 2.23 -0.53; In -0.81 -1.29 -1.87; In 2.41 0.13 -0.86; In -2.38 -0.34 1.07; Zn 0.11 1.35 2.40; O 1.50 2.23 -1.33; O -2.46 -1.68 -0.64; O 1.81 0.44 2.42; O -1.66 0.51 -2.63; O 0.18 -3.07 -1.19; O -1.51 -2.21 1.94; O -1.76 0.79 2.69; O 0.55 3.08 1.19; O 1.82 -2.54 1.22", "its_own_atoms'_wavenumbers_cm⁻¹": [917, 522, 463, 306, 270, 259], "formation_energy_eV": {"r²SCAN": 1.03, "HSE06": 1.21, "DD-PBE0": 1.2, "HISS": 1.19, "HSE06, relaxed": 1.21}, "to_add_for_a_free_energy_eV": {"against": "0.2 bar of O₂"}}, {"charge": "−1", "starting_structures": "8, of which 6 trapped their charge on other atoms", "its_anions": [{"atom": "O", "its_metals_(and_how_many_O_each_has)": "In at 2.14 Å (6 O), In at 2.15 Å (6 O), Ga at 2.15 Å (5 O)", "Bader_charge_e": -1.0, "spin": 0.47}], "atoms_with_at_least_0.1_of_the_hole's_spin": [{"atom": "O", "its_metals_(and_how_many_O_each_has)": "In at 2.14 Å (6 O), In at 2.15 Å (6 O), Ga at 2.15 Å (5 O)", "Bader_charge_e": -1.0, "spin": 0.47, "is_the_defect's_own_atom": true}, {"atom": "O", "its_metals_(and_how_many_O_each_has)": "Ga at 1.90 Å (5 O), In at 2.07 Å (5 O), In at 2.35 Å (6 O)", "Bader_charge_e": -1.07, "spin": 0.37, "from_the_first_Å": 2.2, "is_the_defect's_own_atom": false}], "from_the_chosen_site_Å": 4.49, "film's_change": {"furthest_move": "O by 1.11 Å", "move_over_0.5_Å": "1 O", "bonds_broken": "1 In–O", "bonds_made": "2 In–O"}, "atoms_within_3.5_Å_xyz": "O 0.00 0.00 0.00; In -1.78 -1.17 0.28; In 0.93 -0.33 1.91; Ga 0.72 1.71 -1.09; O 1.72 0.11 -1.36; O -1.41 0.13 2.08; O 0.35 2.56 0.52; Zn -1.28 1.95 1.42; O 2.14 -1.77 0.87; O -2.79 0.38 -0.81; O -1.00 -1.10 -2.55; Ga -1.83 0.55 -2.37; O -0.77 2.02 -2.20; In 1.13 -1.36 -2.69; O -0.86 -3.05 0.82; Zn 1.02 -3.28 0.32", "formation_energy_eV": {"r²SCAN": 0.08, "HSE06": 0.22, "DD-PBE0": -0.16, "HISS": -0.28, "HSE06, relaxed": 0.19}, "of_which_the_images'_correction_in_r²SCAN_eV": 0.1, "the_hole_as_it_relaxed_in_HSE06_directly,_with_that_method's_lengths_and_spins": {"its_anions": [{"atom": "O", "its_metals_(and_how_many_O_each_has)": "In at 2.14 Å (6 O), In at 2.14 Å (6 O), Ga at 2.19 Å (5 O)", "spin": 0.53}], "atoms_with_at_least_0.1_of_the_hole's_spin": [{"atom": "O", "its_metals_(and_how_many_O_each_has)": "In at 2.14 Å (6 O), In at 2.14 Å (6 O), Ga at 2.19 Å (5 O)", "spin": 0.53, "is_the_defect's_own_atom": true}, {"atom": "O", "its_metals_(and_how_many_O_each_has)": "Ga at 1.89 Å (5 O), In at 2.06 Å (5 O), In at 2.37 Å (6 O)", "spin": 0.35, "from_the_first_Å": 2.17, "is_the_defect's_own_atom": false}], "from_the_chosen_site_Å": 4.52, "from_the_other_charges'_forms_Å": {"0": 2.2, "−2": 5.0}, "film's_change": {"furthest_move": "O by 1.08 Å", "move_over_0.5_Å": "1 O", "bonds_broken": "1 In–O and 1 Ga–O", "bonds_made": "2 In–O"}, "formation_energy_eV": {"HSE06, relaxed": 0.19}}}, {"charge": "−2", "starting_structures": "39", "it_is": "an oxide ion", "its_anions": [{"atom": "O", "its_metals_(and_how_many_O_each_has)": "Ga at 1.91 Å (4 O), In at 2.11 Å (6 O), In at 2.18 Å (6 O)", "Bader_charge_e": -1.32}], "from_the_chosen_site_Å": 4.43, "film's_change": {"furthest_move": "O by 0.97 Å", "move_over_0.5_Å": "1 O and 1 Ga", "bonds_broken": "1 In–O and 1 Ga–O", "bonds_made": "2 In–O and 1 Ga–O"}, "atoms_within_3.5_Å_xyz": "O 0.00 0.00 0.00; Ga 0.95 -1.62 0.37; In -1.21 -0.95 -1.45; In 1.63 1.44 0.14; O 2.51 -0.69 0.42; O 0.71 -2.20 -1.39; O -2.57 0.59 -1.21; O 0.75 2.05 1.93; O -2.28 -1.79 0.42; O -1.69 -0.05 2.44; O 0.32 -2.22 1.97; O 2.04 1.14 -1.95; In -2.98 0.48 0.95; In 1.92 -0.86 -2.52; O -0.24 -0.21 -3.27; Ga -0.47 1.22 3.03; Ga -1.46 -1.89 2.34; O -0.59 3.31 -0.43", "its_own_atoms'_wavenumbers_cm⁻¹": [541, 492, 310], "formation_energy_eV": {"r²SCAN": -0.82, "HSE06": -0.91, "DD-PBE0": -1.66, "HISS": -1.8, "HSE06, relaxed": -0.98}, "of_which_the_images'_correction_in_r²SCAN_eV": 0.36, "to_add_for_a_free_energy_eV": {"against": "0.2 bar of O₂", "100 °C": 0.39}}], "between_the_charges'_forms_in_r²SCAN_Å": {"0 and −1": 2.2, "0 and −2": 5.8, "−1 and −2": 5.0}, "levels_from_the_conduction_edge_eV": {"(0/−2)": {"r²SCAN": -0.93, "HSE06": -1.06, "DD-PBE0": -1.43, "HISS": -1.5, "HSE06, relaxed": -1.1}, "(0/−1)": {"r²SCAN": -0.96, "HSE06": -0.99, "DD-PBE0": -1.37, "HISS": -1.47, "HSE06, relaxed": -1.03}, "(−1/−2)": {"r²SCAN": -0.9, "HSE06": -1.13, "DD-PBE0": -1.5, "HISS": -1.53, "HSE06, relaxed": -1.17}}, "those_levels_over_the_valence_edge_eV": {"(0/−2)": {"r²SCAN": 0.4, "HSE06": 1.36, "DD-PBE0": 1.84, "HISS": 1.88, "HSE06, relaxed": 1.39}, "(0/−1)": {"r²SCAN": 0.37, "HSE06": 1.43, "DD-PBE0": 1.91, "HISS": 1.91, "HSE06, relaxed": 1.46}, "(−1/−2)": {"r²SCAN": 0.43, "HSE06": 1.29, "DD-PBE0": 1.78, "HISS": 1.85, "HSE06, relaxed": 1.32}}, "correlation_energy_U,_the_second_electron's_level_less_the_first's_eV": {"r²SCAN": 0.06, "HSE06": -0.14, "DD-PBE0": -0.14, "HISS": -0.05, "HSE06, relaxed": -0.14}, "stablest_of_these_charges_at_the_conduction_edge,_before_any_hop": {"r²SCAN": "−2", "HSE06": "−2", "DD-PBE0": "−2", "HISS": "−2", "HSE06, relaxed": "−2"}, "those_methods_agree_on_it": true, "note_on_the_runs": "A run of rough relaxations has up to four, with the time of all and the steps of the longest.", "run_times": ["rough r²SCAN relaxations of a search, in our DFT code, 34 runs (174 to 175 atoms): 174 to 2,038 s each on 4 vCPUs (AMD EPYC, Intel Xeon).", "relaxations with a learned potential, and not DFT, 2 runs (175 atoms): 6 to 7 s each on one shared H100.", "r²SCAN relaxation and single point, in our DFT code, 4 runs (174 to 175 atoms): 265 to 385 s each on 8 vCPUs (AMD EPYC, Intel Xeon).", "single points in HSE06, DD-PBE0, HISS, with the search for lower states, in our DFT code, 3 runs (175 atoms): 52 to 117 s each on one H100.", "HSE06 relaxation and single point, in our DFT code, 4 runs (175 atoms): 25 to 53 s each on one H100.", "r²SCAN force constants by finite differences, in our DFT code, 3 runs (174 to 175 atoms): 167 to 742 s each on 8 vCPUs (AMD EPYC).", "the molecule O₂ in each method, in our DFT code (2 atoms): 291 s on 8 vCPUs (AMD EPYC).", "rough r²SCAN relaxations of a search, in our DFT code (174 atoms): 59 s on 8 vCPUs (AMD EPYC).", "single points in HSE06, DD-PBE0, HISS, with the search for lower states, in our DFT code (174 atoms): 38 s on one H200.", "HSE06 relaxation and single point, in our DFT code (174 atoms): 22 s on one H200.", "single points in r²SCAN, HSE06, DD-PBE0, HISS, with the search for lower states, in our DFT code (174 atoms): 124 s on one H200.", "single points in HSE06, with the search for lower states, in our DFT code (174 atoms): 36 s on one H200."]}